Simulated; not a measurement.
{"what": "The least recoil energy that knocks GeH₂ off a surface, as in sputtering and in the ion step of plasma atomic layer etching", "surface": "Si₀.₅Ge₀.₅(100)-(2×1), with one H on each dimer atom, then modified (added HF: 2 in the cell, or 1.6 per nm²)", "kick": "It's given to the group GeH₂, led by its Ge, along the outward normal.", "series": "Other records change the material, its ending, the modifier, its coverage, the kicked atoms or the angle.", "method": "Born–Oppenheimer molecular dynamics in plane-wave PAW DFT, with r²SCAN in VASP, a cutoff of 400 eV and no dipole correction. It has a shifted 2×2 mesh, Gaussian smearing of 0.08 eV, whose free energy it follows, and the PAW files F, Ge, H and Si.", "search": "The kicked atoms are given one common velocity, and the rest start still, at 0 K. Velocity Verlet moves them on VASP's forces, with no thermostat and a time step that keeps each move under about 0.1 Å. As bonds stretch, the electrons are solved again from spin-polarised starts, and a lower state is taken. A trial near the threshold then goes back to about where that state became the lower. The energy that it still gains is added to the outward motion of the kicked atoms and their ligands. A trial ends once the leading atom has turned back, or has come clear, with whatever it carries, by 2.5 Å more than the covalent radii's sum and at least 4 Å, or by 0.8 Å less once it's over the whole slab and pulled by under 0.2 eV/Å. One that does neither in 1.6 ps or 700 steps, or that nears the slab's next image, counts as not leaving. One that is clear counts as leaving if it has energy to spare. That is its kinetic energy along the normal, less the binding that remains and the numerical drift of the total energy, of which a hot molecule, or one with atoms that weren't kicked, is charged only its rise's share. The binding comes from the slab and the fragment calculated apart, each neutral and as it stands. Kicks are tried until one that takes it off and one that doesn't lie within 6%. That assumes that a stronger kick never does less, which can fail where the atom runs into others or can take them with it. Where that seemed likely, a weaker kick was tried too.", "limits": "This is one site and one direction, and counts only the first flight. What leaves is taken to be neutral, and the electrons stay in their lowest state that was found. Their total spin is free to change, which a real flight may be too quick for, and would then cost more. There are no vibrations, which would spread the threshold, and no spin–orbit coupling, which would lower it for a heavy open-shell atom. It isn't the ion energy at which sputtering begins, since an ion passes on only part of its energy, and that has to be turned outwards.", "check_against_measurements": "Three thresholds in r²SCAN were checked against electron-beam damage. A threshold's largest part is the energy to free an atom, which was checked by 24 elements' cohesive energies, without zero-point or spin–orbit terms. In r²SCAN those are a mean of 0.36 eV (6%) off, and the differences between elements 0.51 eV (25%), of which 94% have the right sign. The three thresholds meet the marks that were set beforehand, and those differences miss theirs, of 20%. Neither check has a surface of this sort, so it's unchecked.", "slab": "F₂Ge₂₈H₂₆Si₂₈, over 122 Å². The slab was cut from the bulk crystal, with 7 atomic layers and an H-capped back. The lowest 2 layers and their H are held. Of the surface before its modification: The alloy is one random arrangement, with each layer half Ge and every dimer Si–Ge, whereas Ge gathers at a real face. The modified layer is the lowest, in r²SCAN+rVV10 in our DFT code, of those that learned potentials proposed after 4,106 trial structures. A plasma leaves a layer that is less ordered, and often thicker. Its lattice is r²SCAN+rVV10's, from our DFT code. Its free atoms were relaxed in r²SCAN in VASP, to a largest force of 0.03 eV/Å.", "threshold_in_r²SCAN": {"eV": 5.35, "between_eV": [5.211, 5.498], "found": "as the middle of those two kicks, to within 2.7%", "the_Ge_leaves_just_above_it_as": "GeH₂", "ratio_to_the_frozen_removal_energy": 1.24}, "the_kicked_atoms": {"about": "In r²SCAN, before the kick. Bonds are judged by distance, up to 1.25 times the covalent radii's sum, but none is counted between a compound's cations, and only one for an H on a non-metal. Bader's charges scatter by about 0.1 e between like atoms, and divide a bond between the host's own atoms unreliably.", "kicked_mass_Da": 74.6, "depth_of_the_Ge_under_the_highest_atom_Å": 1.34, "bonds_to_the_rest_Å": {"Ge–Ge": [2.44], "Ge–Si": [2.4]}, "bonds_within_the_group_Å": {"Ge–H": [1.53, 1.55]}, "Bader_charges_e": {"the_kicked_Ge": 0.47, "the_whole_group": -0.08, "mean_of_the_atoms_that_hold_it": {"Ge": -0.12, "Si": 0.09}}, "the_slab's_gap_on_these_k_points_eV": 1.76}, "frozen_removal_energy": {"about": "The energy to take the kicked atoms far away with every atom frozen, theirs and the slab's, as single points on the r²SCAN structure. The slab and the free atoms are each neutral, and each the lowest that a few starting spins led to. The other methods start from r²SCAN's electronic states, and only rVV10 has long-range dispersion. Nothing relaxes, so it's more than a desorption energy.", "eV": {"r²SCAN": 4.33, "r²SCAN+rVV10": 4.54, "PBEsol": 4.35, "RPBE": 3.49, "HSE06": 4.31}, "the_methods": "agree that it costs energy", "spread_eV": 1.05, "spread_%_of_r²SCAN's": 24.1, "moments_in_r²SCAN_μB": {"free GeH₂": 0, "the slab that is left": 0.0}}, "trials_in_r²SCAN": [{"kick_eV": 5.211, "outcome": "the Ge turned back", "after_fs": 286, "steps_calculated": 191, "highest_rise_of_the_group's_centre_Å": 2.46, "drift_of_the_total_energy_%_of_the_kick": -0.5}, {"kick_eV": 5.498, "outcome": "GeH₂ leaves", "after_fs": 189, "steps_calculated": 126, "highest_rise_of_the_group's_centre_Å": 2.92, "kinetic_energy_along_the_normal_eV": 0.17, "binding_that_remains_eV": 0.05, "spare_eV": 0.13, "drift_of_the_total_energy_%_of_the_kick": -0.2}, {"kick_eV": 5.8, "outcome": "GeH₂ leaves", "after_fs": 162, "steps_calculated": 108, "highest_rise_of_the_group's_centre_Å": 3.07, "kinetic_energy_along_the_normal_eV": 0.45, "binding_that_remains_eV": 0.08, "spare_eV": 0.37, "drift_of_the_total_energy_%_of_the_kick": -0.1}, {"kick_eV": 6.366, "outcome": "GeH₂ leaves", "after_fs": 151, "steps_calculated": 101, "highest_rise_of_the_group's_centre_Å": 3.45, "kinetic_energy_along_the_normal_eV": 1.06, "binding_that_remains_eV": 0.13, "spare_eV": 0.94, "gained_by_changes_of_spin_state_eV": 0.01, "drift_of_the_total_energy_%_of_the_kick": -0.1}], "the_slowest_flight_that_left": {"about": "In r²SCAN, after the kick of 5.498 eV. The rise, the kinetic energy and the pull are along the normal, for the centre of mass of the kicked atoms with any ligands that hung on them, less any that have broken away. Their moment is that within the PAW spheres, which hold only part of it.", "columns": ["fs", "rise_Å", "kinetic_energy_eV", "the_cell's_potential_energy_eV", "pull_back_eV_per_Å", "moment_μB"], "rows": [[14.8, 0.54, 4.64, 0.81, 2.69, 0.0], [29.8, 1.02, 3.19, 2.04, 3.2, 0.0], [49.3, 1.5, 1.69, 3.27, 2.92, 0.0], [80.8, 2.01, 0.61, 4.11, 1.13, 0.0], [131.8, 2.51, 0.26, 4.48, 0.47, 0.0]], "hardest_pull_eV_per_Å": 3.21, "at_a_rise_of_Å": 1.06, "as_GeH₂_comes_clear": {"angle_from_the_normal_deg": 4, "kinetic_energy_of_its_sideways_motion_eV": 0.0, "kinetic_energy_of_its_rotation_and_vibration_eV": 0.03, "kinetic_energy_of_the_slab_eV": 0.82, "largest_move_of_an_atom_of_the_slab_Å": 0.51}}, "tests_of_the_method": {"The frozen removal energy in r²SCAN on a Γ-centred 3×3 mesh": {"eV": 4.33, "difference_eV": 0.0, "difference_%": -0.1}}, "structure": {"about": "In Å, with atoms counted from 0.", "cell": [[11.067, 0.0, 0.0], [0.0, 11.067, 0.0], [0.0, 0.0, 24.6]], "symbols": ["Si", "Si", "Ge", "Si", "Ge", "Si", "Ge", "Ge", "Ge", "Si", "Ge", "Si", "Si", "Si", "Ge", "Ge", "H", "H", "H", "H", "H", "H", "H", "H", "H", "H", "H", "H", "H", "H", "H", "H", "Si", "Ge", "Ge", "Si", "Ge", "Si", "Si", "Ge", "Si", "Ge", "Si", "Ge", "Si", "Ge", "Ge", "Si", "Ge", "Si", "Si", "Ge", "Si", "Ge", "Ge", "Si", "Ge", "Si", "Si", "Ge", "Ge", "Ge", "Si", "Si", "Si", "Ge", "Si", "Ge", "Ge", "Si", "H", "H", "H", "H", "H", "H", "F", "F", "H", "Si", "Ge", "H", "H", "H"], "positions": [[8.3, 5.533, 2.959], [0.0, 8.3, 2.959], [8.3, 0.0, 2.959], [0.0, 2.767, 2.959], [2.767, 5.533, 2.959], [5.533, 8.3, 2.959], [2.767, 0.0, 2.959], [5.533, 2.767, 2.959], [9.683, 4.15, 4.343], [1.383, 6.917, 4.343], [9.683, 9.683, 4.343], [1.383, 1.383, 4.343], [4.15, 4.15, 4.343], [6.917, 6.917, 4.343], [4.15, 9.683, 4.343], [6.917, 1.383, 4.343], [7.483, 4.721, 2.046], [9.133, 6.326, 2.044], [0.831, 9.102, 2.049], [10.237, 7.505, 2.044], [7.467, 10.225, 2.018], [9.121, 0.841, 2.006], [10.257, 1.954, 2.036], [0.807, 3.582, 2.037], [3.584, 6.371, 2.0], [1.93, 4.685, 2.029], [6.342, 9.119, 2.042], [4.724, 7.488, 2.036], [1.928, 10.234, 2.017], [3.598, 0.842, 2.015], [6.372, 3.599, 2.017], [4.704, 1.916, 2.021], [0.051, 5.528, 5.701], [2.748, 8.301, 5.75], [11.082, 0.044, 5.765], [2.727, 2.789, 5.673], [5.541, 5.517, 5.718], [8.278, 8.29, 5.683], [5.533, 11.048, 5.72], [8.311, 2.75, 5.786], [1.367, 4.124, 7.091], [4.166, 6.917, 7.181], [1.425, 9.739, 7.112], [4.085, 1.351, 7.038], [6.906, 4.143, 7.104], [9.696, 6.925, 7.033], [6.915, 9.659, 7.126], [9.71, 1.403, 7.185], [2.735, 5.485, 8.549], [5.576, 8.275, 8.579], [2.757, 11.064, 8.515], [5.486, 2.734, 8.434], [8.276, 5.543, 8.362], [11.102, 8.377, 8.442], [8.349, 11.051, 8.572], [0.009, 2.783, 8.507], [4.193, 4.115, 9.965], [6.997, 6.835, 9.846], [4.147, 9.672, 9.844], [6.898, 1.43, 9.927], [9.638, 4.238, 9.839], [1.325, 6.938, 9.925], [9.738, 9.638, 9.93], [1.357, 1.374, 9.847], [6.066, 5.084, 11.116], [8.805, 7.774, 11.132], [5.591, -0.115, 11.163], [7.789, 3.337, 11.168], [2.913, 8.197, 11.266], [-0.102, 11.18, 11.193], [8.196, 2.989, 12.614], [8.413, 8.09, 12.585], [2.252, 8.93, 12.443], [3.921, 7.183, 11.849], [5.748, 5.478, 12.516], [-1.073, 12.136, 11.799], [4.825, 0.596, 12.382], [6.588, -1.143, 11.901], [0.646, 10.544, 12.307], [10.534, 6.045, 11.125], [2.548, 2.887, 11.275], [3.067, 2.258, 12.57], [1.51, 3.963, 11.671], [10.853, 5.65, 12.526]], "held_atoms": [0, 1, 2, 3, 4, 5, 6, 7, 8, 9, 10, 11, 12, 13, 14, 15, 16, 17, 18, 19, 20, 21, 22, 23, 24, 25, 26, 27, 28, 29, 30, 31], "kicked_atoms": [80, 81, 82], "direction_of_the_kick": [0, 0, 1], "moves_of_over_0.2_Å_by_the_end_of_the_trial_at_5.498_eV": {"Ge 48": [0.01, -0.06, 0.23], "Ge 51": [-0.11, 0.07, 0.21], "Ge 56": [-0.29, -0.25, 0.34], "Si 62": [0.09, 0.12, 0.14], "Si 64": [-0.09, -0.17, 0.1], "Si 69": [0.23, 0.16, 0.14], "H 75": [0.25, 0.12, 0.23], "H 78": [0.3, 0.12, 0.06], "Ge 80": [0.14, -0.06, 2.92], "H 81": [-1.41, -0.44, 2.31], "H 82": [0.77, 0.01, 3.57]}}, "run_times": ["r²SCAN relaxation in VASP (84 atoms): 468 s on 32 vCPUs (Intel Xeon).", "single point in VASP (r²SCAN), 7 runs (81 to 84 atoms): 71 to 1,004 s each on 32 vCPUs (AMD EPYC, Intel Xeon).", "single points of a free atom or molecule in VASP, in several spin states (r²SCAN), 4 runs (3 atoms): 51 to 88 s each on 16 vCPUs (AMD EPYC, Intel Xeon).", "a leg of a r²SCAN trajectory in VASP, 7 runs (84 atoms): 543 to 4,767 s each on 32 vCPUs (AMD EPYC, Intel Xeon).", "single points in VASP (r²SCAN, r²SCAN+rVV10, PBEsol, RPBE), 2 runs (81 to 84 atoms): 140 to 291 s each on 32 vCPUs (AMD EPYC).", "single points of a free atom or molecule in VASP, in several spin states (r²SCAN, r²SCAN+rVV10, PBEsol, RPBE) (3 atoms): 110 s on 16 vCPUs (Intel Xeon).", "r²SCAN single point in VASP, with Bader's charges by critic2 (84 atoms): 103 s on 32 vCPUs (AMD EPYC).", "single points in VASP (r²SCAN, HSE06), 2 runs (81 to 84 atoms): 1,203 to 1,410 s each on 32 vCPUs (AMD EPYC, Intel Xeon).", "single points of a free atom or molecule in VASP, in several spin states (r²SCAN, HSE06) (3 atoms): 139 s on 16 vCPUs (AMD EPYC)."]}